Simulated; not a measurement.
{"formula": "SrAs", "space_group": "P-62m", "property": "infrared spectrum", "method": {"name": "r²SCAN+rVV10, from the harmonic vibrations at Γ and the Born charges, with the response to a field in r²SCAN", "program": "dft", "known_error": "In our tests of r²SCAN on 200 measured infrared and Raman lines of 41 crystals, half of the frequencies were within 1.6% and nine in ten within 7%, soft ones worst, but no intensity was compared with a measurement."}, "notes": ["By symmetry, the optical modes are 4A1′ + 5E″, seen in Raman spectra alone; 3A2″, seen in infrared spectra alone; 6E′, seen in both Raman and infrared spectra; and A1″ + 3A2′, seen in neither.", "Only a few kinds of bond are examined in naming a mode's motion, so it may also stretch others.", "The lines are at their harmonic, transverse frequencies. Stability away from Γ wasn't calculated. Intensities are areas, averaged over directions and for a mole of the formula as it's written. A relative one has the largest as 100, and is null where symmetry forbids the line. Brackets give the direction of the field that is absorbed. Only the main shares of the kinetic energy are given."], "caution": "Some of these results are doubtful; see the notes after them.", "values": {"infrared_active_lines": 9, "strongest_line_cm-1": 127, "its_intensity_km_per_mol": 107, "total_intensity_km_per_mol": 310, "highest_polar_longitudinal_frequency_cm-1": 200, "lines": [{"frequency_cm-1": 91, "symmetry": "A1″", "relative_intensity": null, "raman_active": false, "kinetic_energy": "As 100%", "motion": "shifts As₂ groups"}, {"frequency_cm-1": 94, "symmetry": "A2″ (∥ c)", "relative_intensity": 0, "raman_active": false, "kinetic_energy": "As 98%", "motion": "shifts As₂ groups"}, {"frequency_cm-1": 94, "symmetry": "E″", "relative_intensity": null, "raman_active": true, "kinetic_energy": "Sr 56%, As 44%"}, {"frequency_cm-1": 97, "symmetry": "A2′", "relative_intensity": null, "raman_active": false, "kinetic_energy": "Sr 92%"}, {"frequency_cm-1": 99, "symmetry": "E″", "relative_intensity": null, "raman_active": true, "kinetic_energy": "Sr 63%, As 37%"}, {"frequency_cm-1": 101, "symmetry": "E′ (⊥ c)", "relative_intensity": 0, "raman_active": true, "kinetic_energy": "Sr 52%, As 48%"}, {"frequency_cm-1": 102, "symmetry": "A1′", "relative_intensity": null, "raman_active": true, "kinetic_energy": "Sr 95%"}, {"frequency_cm-1": 105, "symmetry": "E′ (⊥ c)", "relative_intensity": 1, "raman_active": true, "kinetic_energy": "Sr 70%, As 30%"}, {"frequency_cm-1": 111, "symmetry": "E″", "relative_intensity": null, "raman_active": true, "kinetic_energy": "As 82%, Sr 18%", "motion": "turns As₂ groups"}, {"frequency_cm-1": 119, "symmetry": "E′ (⊥ c)", "relative_intensity": 9, "raman_active": true, "kinetic_energy": "Sr 89%"}, {"frequency_cm-1": 127, "symmetry": "A2″ (∥ c)", "relative_intensity": 100, "raman_active": false, "kinetic_energy": "As 53%, Sr 47%"}, {"frequency_cm-1": 129, "symmetry": "E″", "relative_intensity": null, "raman_active": true, "kinetic_energy": "As 77%, Sr 23%", "motion": "turns As₂ groups"}, {"frequency_cm-1": 140, "symmetry": "E″", "relative_intensity": null, "raman_active": true, "kinetic_energy": "As 60%, Sr 40%", "motion": "turns As₂ groups"}, {"frequency_cm-1": 150, "symmetry": "E′ (⊥ c)", "relative_intensity": 5, "raman_active": true, "kinetic_energy": "As 62%, Sr 38%", "motion": "shifts As₂ groups"}, {"frequency_cm-1": 151, "symmetry": "A2″ (∥ c)", "relative_intensity": 0, "raman_active": false, "kinetic_energy": "Sr 97%"}, {"frequency_cm-1": 152, "symmetry": "A1′", "relative_intensity": null, "raman_active": true, "kinetic_energy": "Sr 99%"}, {"frequency_cm-1": 153, "symmetry": "A2′", "relative_intensity": null, "raman_active": false, "kinetic_energy": "Sr 100%"}, {"frequency_cm-1": 160, "symmetry": "E′ (⊥ c)", "relative_intensity": 85, "raman_active": true, "kinetic_energy": "As 54%, Sr 46%"}, {"frequency_cm-1": 166, "symmetry": "E′ (⊥ c)", "relative_intensity": 90, "raman_active": true, "kinetic_energy": "Sr 51%, As 49%"}, {"frequency_cm-1": 206, "symmetry": "A1′", "relative_intensity": null, "raman_active": true, "kinetic_energy": "As 97%", "motion": "stretches As–As"}, {"frequency_cm-1": 206, "symmetry": "A2′", "relative_intensity": null, "raman_active": false, "kinetic_energy": "As 92%", "motion": "stretches As–As"}, {"frequency_cm-1": 238, "symmetry": "A1′", "relative_intensity": null, "raman_active": true, "kinetic_energy": "As 96%", "motion": "stretches As–As"}]}, "structure": {"cell": {"a": 8.268, "c": 6.188}, "sites": [["Sr", "3f", 0.3116, 0, 0], ["Sr", "3g", 0.646, 0, 0.5], ["As", "2e", 0, 0, 0.298], ["As", "4h", "1/3", "2/3", 0.2076]], "relaxed_in": "r²SCAN+rVV10", "starting_structure": "a calculated one from the Materials Project"}, "ground_state": {"method": "r²SCAN+rVV10", "program": "dft", "energy_above_hull_meV_per_atom": 0, "magnetic_order": "none"}, "notes_on_the_results": {"notes": ["The second strongest line, at 166 cm⁻¹, is 90% as strong as the strongest, so a small error could make them change places.", "The Born charges, as means over directions and each element's atoms, are 2.06 for Sr and −2.06 for As.", "The remaining notes are on the crystal's structure and ground state.", "In r²SCAN+rVV10, a gap as narrow as this crystal's is often half the real one, or less."]}, "run_times": {"this_property": ["r²SCAN+rVV10 finite-difference Γ-point phonons with their ground state (12 atoms, 80 k-points): 76 s on 16 vCPUs (AMD EPYC).", "r²SCAN DFPT permittivity and Born charges with their ground state (12 atoms, 80 k-points, 252-point k-mesh for the density and further k-points of its own for the field's response): 86 s on 16 vCPUs (AMD EPYC).", "Together these used 43 vCPU-minutes."]}}